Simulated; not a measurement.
{"step": "(Cp)* → cyclo[CCHCHCHCH]* + H*", "abbreviations": {"Cp": "cyclopentadienyl, C5H5"}, "face": "Mo₃Si(110)", "about": "Part of a network of reactions for the thermal atomic layer deposition of Mo3Si on itself. The slab was cut from the crystal at rev-vdW-DF2's lattice (a = 4.891 Å), and is 6.7 Å thick, with its lowest 44% of atoms held and Si outermost. In rev-vdW-DF2 it had the lowest surface energy of 15 endings of 5 low-index faces that aren't polar, each in its smallest cell, at chemical potentials midway between those of the film's equilibria with its two neighbouring solids. In rev-vdW-DF2's tests of this slab with Cl, CO and an adatom, a finer k-mesh than the energies' moved an energy of adsorption by up to 0.008 eV (0.5%), a wider cell (where the site was the same) by 0.005 eV (0.3%), and more held layers by 0.05 eV (3.1%), where the percentages are of those energies' mean size.", "method": "Plane-wave PAW DFT in our DFT code. rev-vdW-DF2 made the structures and vibrations, from starts that learned potentials proposed, and r²SCAN+rVV10, optB88-vdW and RPBE are single points on those structures. optB88-vdW is close kin to rev-vdW-DF2, so their agreement shows little, and RPBE has no dispersion, so it binds large fragments too weakly. A star marks what is adsorbed. Each fragment is alone in its cell on a clean face, where a film that grows is crowded and rough. Energies are electronic, with no zero-point energy unless they say so. The slab is Mo48Si24, with its lowest 32 atoms held, in a cell of 1.35 nm² by 25 Å, with a dipole correction. Its k-mesh is 2×2 shifted for structures and 3×3 shifted for energies, which are extrapolated from a Gaussian smearing of 0.2 eV. Each energy had a search for lower electronic states. rev-vdW-DF2's also tested for a magnet, and the other methods have spin only where it found one. Wavenumbers are with the slab held still, so by the reduced mass the stretch of a bond to one of its atoms is too low, by up to about half where that atom is much the lighter. Reactants and products are each at their lowest found, and apart, from runs that aren't among those timed here. Atoms count as bonded within 1.22 times the sum of their covalent radii plus 0.1 Å, and hollows of different stacking aren't told apart.", "search": "The learned potential PET-MAD began 18 scans and 40 guesses with the bonds half made, and refined the lowest, which it also tried at 24 other places. Another learned potential climbed from 32 copies of the lowest tops. DFT tried 2 of the lowest paths, and a lower one may exist. Moves between sites and conformers are taken to be faster than the step. One calculator jumped between all these structures, which is the likely cause of any warning on its trajectory's energy.", "known_errors": ["Against 15 barriers of small molecules on Ru, Rh, Ir and NiAl, derived from measurements (three are those of functionals that match molecular beams, one of them RPBE), the mean absolute error was 0.41 eV (46% of the mean size) in rev-vdW-DF2, 0.50 (55%) in r²SCAN+rVV10, 0.35 (39%) in optB88-vdW and 0.16 (18%) in RPBE. On average rev-vdW-DF2 put the 7 from the gas 0.56 eV (77%) too low, the 5 splittings on the surface 0.29 eV (31%) too low and the 3 recombinations 0.28 eV (22%) too high. In rev-vdW-DF2, 29 differences between them of over 0.2 eV (0.87 on average) were 58% off, and 86% had the right sign. So rev-vdW-DF2 missed our pass mark (0.2 eV and 25%, with differences under 50% off and 85% right in sign). RPBE met it. Trends between faces are barely tested. No measured case had a halogen, a precursor or a large ligand, or was on Mo or a silicide.", "A random 162 steps were searched again on PET-MAD alone, about three times as hard and from another seed. In rev-vdW-DF2 its top was over 0.1 eV lower (about 14% of a typical barrier) in 24, and that much higher in 11. Only 10 of the lower ones were converged saddles that lead to the products, and those were at most 0.5 eV lower.", "As a test of the program alone, VASP made r²SCAN+rVV10 single points on the same structures for 1099 steps of smaller fragments without spin. Its barriers differed from our DFT code's by a mean 0.004 eV (0.6% of their mean size), and by at most 0.03."], "outcome": "The top is a saddle that was converged on DFT's forces, with a negative curvature along its mode. DFT relaxations from its two sides gave the structures before and after it. Those could stop at 0.05 eV/Å, so either may be a shelf and no true minimum.", "top_above_the_reactants_eV": {"rev-vdW-DF2": 0.96, "r²SCAN+rVV10": 1.03, "optB88-vdW": 1.05, "RPBE": 1.08, "range": "0.12 eV, 12% of their mean size (0.09 eV without RPBE)"}, "reaction_energy_eV": {"rev-vdW-DF2": 0.0, "r²SCAN+rVV10": 0.02, "optB88-vdW": 0.1, "RPBE": 0.26, "range": "0.26 eV, of values near zero (0.10 eV without RPBE)", "signs": "too near zero to tell"}, "rates": {"about": "By transition-state theory, at kT/h over the highest in free energy of the top and the two sides, with no tunnelling, diffusion or count of equivalent paths. Where two fragments meet, a constant is per site, and is to be multiplied by both coverages. The adsorbate's atoms vibrate harmonically on a rigid slab, with imaginary modes and those under 50 cm⁻¹ raised to that, which understates the entropy of what is loosely bound.", "°C": [200, 300, 400], "forward": {"rev-vdW-DF2_zero_point_change_to_the_top_eV": -0.19, "rev-vdW-DF2_prefactor_over_the_top_at_300_°C_per_s": "2.4e+12", "log10_rate_constant_per_s": {"rev-vdW-DF2": [4.1, 5.6, 6.7], "r²SCAN+rVV10": [3.4, 5.0, 6.2], "optB88-vdW": [3.2, 4.8, 6.0], "RPBE": [2.8, 4.6, 5.8], "range": [1.3, 1.0, 0.9], "range_without_RPBE": [0.9, 0.8, 0.7]}}, "backward": {"rev-vdW-DF2_zero_point_change_to_the_top_eV": -0.07, "rev-vdW-DF2_prefactor_over_the_top_at_300_°C_per_s": "1.5e+13", "log10_rate_constant_per_s": {"rev-vdW-DF2": [3.6, 5.4, 6.6], "r²SCAN+rVV10": [3.1, 4.9, 6.2], "optB88-vdW": [3.7, 5.4, 6.6], "RPBE": [5.0, 6.5, 7.6], "range": [1.9, 1.6, 1.4], "range_without_RPBE": [0.6, 0.5, 0.4]}}}, "in_rev-vdW-DF2": {"apart": {"(Cp)*": "C to 1 Mo; C to 1 Si", "cyclo[CCHCHCHCH]*": "C to 1 Mo and 1 Si; C to 1 Mo (×2)", "H*": "H to 3 Mo"}, "along_the_path": {"before": {"eV_against_the_top_on_the_structures_mesh": -0.97, "parting_C5–H6_Å": 1.09, "bonded": "C to 1 Mo; C to 1 Si"}, "top": {"eV_against_the_top_on_the_structures_mesh": 0.0, "parting_C5–H6_Å": 1.71, "bonded": "C to 1 Si; C to 2 Mo and 1 Si; H to 1 Mo; C to 1 Mo"}, "after": {"eV_against_the_top_on_the_structures_mesh": -0.38, "parting_C5–H6_Å": 2.62, "bonded": "C to 1 Si; C to 2 Mo and 1 Si; H to 1 Mo and 1 Si; C to 1 Mo"}}, "at_the_top": {"bonds_to_the_slab_Å": {"C3–Si(s)": [1.99], "C5–Si(s)": [2.17], "C5–Mo(s)": [2.21, 2.64], "H6–Mo(s)": [1.75], "C7–Mo(s)": [2.42]}, "own_bonds_Å": {"C1–C3": 1.46, "C3–C5": 1.49, "C5–C7": 1.44, "C1–C9": 1.37, "C7–C9": 1.45}, "bader_charge_e": -1.12, "bader_charges_e": {"C1": -0.04, "C3": -0.48, "C5": -0.44, "C7": -0.19, "C9": -0.03}, "work_function_eV": {"clean": 4.7, "with_it": 4.43}, "d_band_centre_of_the_bonded_atoms_when_clean_eV": -0.28, "largest_move_of_a_slab_atom_Å": 0.23, "wavenumbers_cm-1": "761i 101 117 189 213 228 341 478 570 605 622 735 773 799 814 892 952 1000 1032 1086 1114 1237 1275 1347 1486 1690 3031 3066 3114 3133", "structure_Å": "C1 0.00 0.00 2.89; H2 -0.89 -0.11 3.50; C3 0.48 -0.99 1.94; H4 0.32 -2.07 2.06; C5 1.75 -0.49 1.35; H6 3.04 -1.62 1.30; C7 1.90 0.83 1.90; H8 2.85 1.38 1.93; C9 0.84 1.08 2.84; H10 0.74 2.00 3.42; Si(s) 0.06 -0.74 0.01; Mo(s) 2.65 -1.50 -0.40; Mo(s) 1.82 1.44 -0.45"}}, "run_times": ["a search for a fragment's poses with the learned potential PET-MAD (82 atoms): 495 s on 16 vCPUs (Intel Xeon).", "a search for a step's saddles with the learned potential PET-MAD (82 atoms): 1,050 s on 16 vCPUs (AMD EPYC).", "rev-vdW-DF2 search for a saddle and its ends in our DFT code, with the learned potential PET-MAD choosing the steps (82 atoms): 1,942 s on 16 vCPUs (Intel Xeon).", "rev-vdW-DF2 relaxation of a slab in our DFT code (72 atoms): 31 s on 16 vCPUs (AMD EPYC).", "rev-vdW-DF2 single point on a slab in our DFT code, with a search for lower electronic states, 3 runs (72 to 82 atoms): 15 to 895 s each on 16 vCPUs (AMD EPYC, Intel Xeon).", "r²SCAN+rVV10 single point on a slab in our DFT code, with a search for lower electronic states, 2 runs (72 to 82 atoms): 108 to 155 s each on 16 vCPUs (AMD EPYC).", "optB88-vdW single point on a slab in our DFT code, with a search for lower electronic states, 2 runs (72 to 82 atoms): 43 to 54 s each on 16 vCPUs (AMD EPYC).", "RPBE single point on a slab in our DFT code, with a search for lower electronic states, 2 runs (72 to 82 atoms): 35 to 151 s each on 16 vCPUs (AMD EPYC, Intel Xeon).", "searches for saddles and their ends with a learned potential, and not DFT (82 atoms): 20 s on one shared H100.", "rev-vdW-DF2 force constants of an adsorbate by finite differences in our DFT code, 2 runs (82 atoms): 461 to 946 s each on 16 vCPUs (AMD EPYC, Intel Xeon)."]}